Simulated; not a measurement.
{"series": "The ions of NiFₙ, in the gas", "what_changes": "the number of F ligands, n", "about": "These values are gathered from the members' own records, and the series may have further members that aren't given here. A pair of members is compared in the methods that have both. The methods disagree on it if two put it in opposite orders, each by more than any stated margin, and it's otherwise too close to tell if one is within that margin. Signs are counted likewise. A percentage is null where the mean size is within the margin. Agreement between methods doesn't show that they're right.", "quantities": [{"quantity": "the vertical ionisation energy, in eV", "methods_and_checks": ["Single points in PySCF, in a triple-zeta basis with diffuse functions (quadruple zeta for CCSD(T)), on ωB97X-D3(BJ) structures, with a shared spin–orbit shift and, unless the value is vertical, zero-point energy. A member may never have been made. The check that follows covers only the members that are marked as within it. On 24 measured vertical ionisation energies of transition metals' compounds (d⁰ and d¹⁰ halides and oxides, metallocenes and two carbonyls), ωB97M-V is off by a mean of 0.22 eV (2.3%), which passes the limit of 5% that was set beforehand, as do its trends."], "members": [{"member": "NiF", "note": "In r²SCAN-D4, NiF slid away from the electronic state that it started in.", "ωB97M-V": 9.35, "PBE0-D3(BJ)": 9.24, "r²SCAN-D4": 9.27, "B2GP-PLYP-D3(BJ)": 9.74, "CCSD(T)": 9.4}, {"member": "NiF2", "ωB97M-V": 12.5, "PBE0-D3(BJ)": 12.18, "r²SCAN-D4": 11.78, "B2GP-PLYP-D3(BJ)": 12.56, "CCSD(T)": 12.51}, {"member": "NiF3", "note": "ωB97M-V is 0.55 eV from CCSD(T) for this value, so the main value is unsure. The double hybrid lies 0.69 eV outside the other functionals' range for this value. Either side may be wrong, as where one determinant describes a species badly. Its own record has more doubts.", "ωB97M-V": 13.65, "PBE0-D3(BJ)": 13.34, "B2GP-PLYP-D3(BJ)": 14.34}]}, {"quantity": "the adiabatic ionisation energy, in eV", "methods_and_checks": ["Single points in PySCF, in a triple-zeta basis with diffuse functions (quadruple zeta for CCSD(T)), on ωB97X-D3(BJ) structures, with a shared spin–orbit shift and, unless the value is vertical, zero-point energy. A member may never have been made. Each ion has the lowest form that any start reached. Other isomers weren't searched for, and may lie lower. The check that follows covers only the members that are marked as within it. On 23 measured adiabatic ionisation energies of transition metals' compounds (small oxides, carbonyls, Cp compounds and three monofluorides), ωB97M-V is off by a mean of 0.22 eV (2.9%), which passes the limit of 5% that was set beforehand, as do its trends."], "members": [{"member": "NiF", "note": "In r²SCAN-D4, NiF slid away from the electronic state that it started in.", "ωB97M-V": 9.22, "PBE0-D3(BJ)": 9.1, "r²SCAN-D4": 9.16, "B2GP-PLYP-D3(BJ)": 9.61, "CCSD(T)": 9.23}, {"member": "NiF2", "ωB97M-V": 12.28, "PBE0-D3(BJ)": 11.97, "r²SCAN-D4": 11.67, "B2GP-PLYP-D3(BJ)": 12.34, "CCSD(T)": 12.28}, {"member": "NiF3", "note": "The methods disagree on the spin of NiF3⁺: the triplet is lower in B2GP-PLYP-D3(BJ), by up to 0.13 eV. The relaxed NiF3⁺ is taken as the quintet in every method. In PBE0-D3(BJ) and r²SCAN-D4 the adiabatic ionisation energy is above the vertical one, by up to 1.05 eV in electronic energy, which a method's own lowest structures and states couldn't give. These are single points on ωB97X-D3(BJ)'s, so at least one of the two values is poor there. Its own record has more doubts.", "ωB97M-V": 13.6, "PBE0-D3(BJ)": 13.45, "r²SCAN-D4": 13.58, "B2GP-PLYP-D3(BJ)": 13.7, "CCSD(T)": 13.6}], "agreement": {"margin": 0.05, "all methods": {"on_each_member's_sign": {"agree": 3, "disagree": 0}, "on_each_pair's_order": {"agree": 3, "disagree": 0}}, "PBE0-D3(BJ) against ωB97M-V": {"on_each_member's_sign": {"agree": 3, "disagree": 0}, "on_each_pair's_order": {"agree": 3, "disagree": 0}, "mean_difference": -0.193, "mean_absolute_difference_as_percent_of_the_mean_size": 1.7, "mean_absolute_difference_in_changes_between_members_as_percent_of_their_mean_size": 4.3}, "r²SCAN-D4 against ωB97M-V": {"on_each_member's_sign": {"agree": 3, "disagree": 0}, "on_each_pair's_order": {"agree": 3, "disagree": 0}, "mean_difference": -0.23, "mean_absolute_difference_as_percent_of_the_mean_size": 2.0, "mean_absolute_difference_in_changes_between_members_as_percent_of_their_mean_size": 13.5}, "B2GP-PLYP-D3(BJ) against ωB97M-V": {"on_each_member's_sign": {"agree": 3, "disagree": 0}, "on_each_pair's_order": {"agree": 3, "disagree": 0}, "mean_difference": 0.183, "mean_absolute_difference_as_percent_of_the_mean_size": 1.6, "mean_absolute_difference_in_changes_between_members_as_percent_of_their_mean_size": 7.5}, "CCSD(T) against ωB97M-V": {"on_each_member's_sign": {"agree": 3, "disagree": 0}, "on_each_pair's_order": {"agree": 3, "disagree": 0}, "mean_difference": 0.00333, "mean_absolute_difference_as_percent_of_the_mean_size": 0.0, "mean_absolute_difference_in_changes_between_members_as_percent_of_their_mean_size": 0.2}}}, {"quantity": "the adiabatic electron affinity, in eV", "methods_and_checks": ["Single points in PySCF, in a triple-zeta basis with diffuse functions (quadruple zeta for CCSD(T)), on ωB97X-D3(BJ) structures, with a shared spin–orbit shift and, unless the value is vertical, zero-point energy. A member may never have been made. Each ion has the lowest form that any start reached. Other isomers weren't searched for, and may lie lower. The check that follows covers only the members that are marked as within it. On 36 measured adiabatic electron affinities of transition metals' compounds (mostly oxides and carbonyls, with only two halides), ωB97M-V is off by a mean of 0.20 eV (9.8%), which passes the limit of 12% that was set beforehand, as do its trends."], "members": [{"member": "NiF", "note": "The methods disagree on the spin of NiF⁻: the singlet is lower in B2GP-PLYP-D3(BJ), by up to 0.20 eV. The relaxed NiF⁻ is taken as the triplet in every method. In r²SCAN-D4, NiF slid away from the electronic state that it started in. Its own record has more doubts.", "ωB97M-V": 1.43, "PBE0-D3(BJ)": 1.52, "r²SCAN-D4": 1.64, "B2GP-PLYP-D3(BJ)": 0.96, "CCSD(T)": 1.41}, {"member": "NiF2", "note": "In the reference determinant of B2GP-PLYP-D3(BJ), NiF2⁻ is a mixture of spins (⟨S²⟩ is 1.19, against 0.75 for a pure doublet), which makes B2GP-PLYP-D3(BJ) less sure.", "ωB97M-V": 2.22, "PBE0-D3(BJ)": 2.14, "r²SCAN-D4": 2.08, "B2GP-PLYP-D3(BJ)": 2.16, "CCSD(T)": 2.22}, {"member": "NiF3", "note": "In B2GP-PLYP-D3(BJ), NiF3 slid away from the electronic state that it started in.", "ωB97M-V": 4.84, "PBE0-D3(BJ)": 4.57, "r²SCAN-D4": 4.06, "B2GP-PLYP-D3(BJ)": 5.07, "CCSD(T)": 4.89}], "agreement": {"margin": 0.05, "all methods": {"on_each_member's_sign": {"agree": 3, "disagree": 0}, "on_each_pair's_order": {"agree": 3, "disagree": 0}}, "PBE0-D3(BJ) against ωB97M-V": {"on_each_member's_sign": {"agree": 3, "disagree": 0}, "on_each_pair's_order": {"agree": 3, "disagree": 0}, "mean_difference": -0.0867, "mean_absolute_difference_as_percent_of_the_mean_size": 5.2, "mean_absolute_difference_in_changes_between_members_as_percent_of_their_mean_size": 10.6}, "r²SCAN-D4 against ωB97M-V": {"on_each_member's_sign": {"agree": 3, "disagree": 0}, "on_each_pair's_order": {"agree": 3, "disagree": 0}, "mean_difference": -0.237, "mean_absolute_difference_as_percent_of_the_mean_size": 13.3, "mean_absolute_difference_in_changes_between_members_as_percent_of_their_mean_size": 29.0}, "B2GP-PLYP-D3(BJ) against ωB97M-V": {"on_each_member's_sign": {"agree": 3, "disagree": 0}, "on_each_pair's_order": {"agree": 3, "disagree": 0}, "mean_difference": -0.1, "mean_absolute_difference_as_percent_of_the_mean_size": 9.0, "mean_absolute_difference_in_changes_between_members_as_percent_of_their_mean_size": 20.5}, "CCSD(T) against ωB97M-V": {"on_each_member's_sign": {"agree": 3, "disagree": 0}, "on_each_pair's_order": {"agree": 3, "disagree": 0}, "mean_difference": 0.01, "mean_absolute_difference_as_percent_of_the_mean_size": 0.8, "mean_absolute_difference_in_changes_between_members_as_percent_of_their_mean_size": 2.1}}}, {"quantity": "the peak of the total cross section for ionisation by electrons, in Å²", "methods_and_checks": ["The binary-encounter-Bethe (BEB) model, on PySCF's Hartree–Fock orbitals with its threshold moved to DFT's ionisation energy, or on G₀W₀'s levels from ωB97X-D3(BJ). Both have core potentials beyond Ne. On 1 measured peak cross section of a transition metal's compound, BEB on Hartree–Fock's levels is off by 0.30 Å² (2.0%), but that is too few to judge."], "members": [{"member": "NiF", "note": "In r²SCAN-D4, NiF slid away from the electronic state that it started in.", "BEB on Hartree–Fock's levels": 4.93, "BEB on G₀W₀'s levels": 6.11}, {"member": "NiF2", "BEB on Hartree–Fock's levels": 4.67, "BEB on G₀W₀'s levels": 5.67}, {"member": "NiF3", "note": "Hartree–Fock's electronic state is only partly like DFT's, so the sum on its levels is rougher than usual. In B2GP-PLYP-D3(BJ), NiF3 slid away from the electronic state that it started in.", "BEB on Hartree–Fock's levels": 5.48, "BEB on G₀W₀'s levels": 6.73}], "agreement": {"BEB on G₀W₀'s levels against BEB on Hartree–Fock's levels": {"on_each_member's_sign": {"agree": 3, "disagree": 0}, "on_each_pair's_order": {"agree": 3, "disagree": 0}, "mean_difference": 1.14, "mean_absolute_difference_as_percent_of_the_mean_size": 22.7, "mean_absolute_difference_in_changes_between_members_as_percent_of_their_mean_size": 30.9}}}, {"quantity": "the mean static electronic polarisability, in Å³", "methods_and_checks": ["ωB97M-V without its VV10 term, in PySCF, with all electrons in x2c-TZVPPall and diffuse functions. The polarisability is the electronic part alone, from the dipole in small static fields. The check that follows covers only the members that are marked as within it. On 16 measured polarisabilities (of hydrides, halides, three metallocenes and OsO4), ωB97M-V is off by a mean of 0.31 Å³ (3.6%), which passes the limit of 6% that was set beforehand, as do its trends."], "members": [{"member": "NiF", "note": "It has no value, since the dipole didn't change linearly with the field. In r²SCAN-D4, NiF slid away from the electronic state that it started in."}, {"member": "NiF2", "ωB97M-V": 3.47}, {"member": "NiF3", "note": "In B2GP-PLYP-D3(BJ), NiF3 slid away from the electronic state that it started in.", "ωB97M-V": 4.89}]}]}